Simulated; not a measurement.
{"formula": "TaPd6Ga", "space_group": "P4/mmm", "property": "electric field gradients and quadrupole couplings", "method": {"name": "r²SCAN", "program": "our DFT code", "known_error": "In our tests on 74 crystals, 83 quadrupole couplings of various elements lay typically 10% from the measured ones, and within 25% four times in five, though small ones can be far off."}, "notes": ["The gradients are for atoms at rest. Vzz is the tensor's principal value of largest size. A coupling is the size of eQVzz/h, for the isotope's tabulated quadrupole moment Q (Stone, IAEA, INDC(NDS)-0833, 2021). A site's number counts its element's sites in the structure's order.", "Spin–orbit coupling is left out, which can move the gradients at and beside Ta. In our tests it moved some heavy elements' by next to nothing, and Bi's in Bi₂Se₃ by over half."], "caution": "Some of these results are doubtful; see the notes after them.", "structure": {"cell": {"a": 3.911, "c": 7.811}, "sites": [["Ta", "1a", 0, 0, 0], ["Pd", "1c", 0.5, 0.5, 0], ["Pd", "1d", 0.5, 0.5, 0.5], ["Pd", "4i", 0, 0.5, 0.2462], ["Ga", "1b", 0, 0, 0.5]], "relaxed_in": "r²SCAN", "starting_structure": "a calculated one from the Alexandria database"}, "values": {"sites": {"Ta": {"Vzz_1e21_V_per_m2": 1.41, "asymmetry": 0.0, "isotope": "181Ta", "quadrupole_coupling_size_MHz": 108, "highest_NQR_line_MHz": 23.1}, "Pd1": {"Vzz_1e21_V_per_m2": -8.82, "asymmetry": 0.0, "isotope": "105Pd", "quadrupole_coupling_size_MHz": 141, "highest_NQR_line_MHz": 42.2}, "Pd2": {"Vzz_1e21_V_per_m2": -8.29, "asymmetry": 0.0, "isotope": "105Pd", "quadrupole_coupling_size_MHz": 132, "highest_NQR_line_MHz": 39.7}, "Pd3": {"Vzz_1e21_V_per_m2": -9.51, "asymmetry": 0.2, "isotope": "105Pd", "quadrupole_coupling_size_MHz": 152, "highest_NQR_line_MHz": 45.2}, "Ga": {"Vzz_1e21_V_per_m2": 0.43, "asymmetry": 0.0, "Vzz_axis": "along c", "isotope": "69Ga", "quadrupole_coupling_size_MHz": 1.79, "highest_NQR_line_MHz": 0.896}}}, "ground_state": {"method": "r²SCAN", "program": "our DFT code", "energy_above_hull_meV_per_atom": 0, "magnetic_order": "none"}, "notes_on_the_results": {"notes": ["By Löwdin's projections, Ga's p orbital along the axis of Vzz holds 0.73 electrons, and the two across it 0.69 each on average. These counts move charge from anions to cations, so they compare only between sites with like neighbours, and to about 0.03 electron. In our tests an imbalance of under 0.2 electron followed the gradient poorly.", "The gradient at Pd1, Pd2 and Pd3 is what is left of large parts that cancel. In our repeats of gradients over 0.3 × 10²¹ V/m² that passed our other checks, our DFT code's and VASP's sizes differed by over a quarter at 3 of 36 sites of Pd and 12 of 55 of Pt.", "At Ta, Pd1, Pd2 and Pd3, a coarser mesh of k-points may change the gradient by up to a quarter, or by 0.04 × 10²¹ V/m² where it is small."]}, "run_times": {"this_property": ["Our DFT code, r²SCAN single point with electric field gradients (8 atoms, 3,150 k-points): 15 s on 16 vCPUs (AMD EPYC).", "Our DFT code, r²SCAN single point with electric field gradients (8 atoms, 1,536 k-points): 40 s on 4 vCPUs (AMD EPYC).", "Our DFT code, r²SCAN single point (8 atoms, 810 k-points): 22 s on 4 vCPUs (AMD EPYC).", "Together these used 8.1 vCPU-minutes."]}}